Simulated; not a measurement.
{"material": "amorphous La₀.₇Al₀.₃O₁.₅ on GaN", "family": "amorphous insulators on GaN and silicon carbide", "design": {"channel": "GaN", "host": "La", "guest": "Al", "share": 0.3, "nitrogen": 0}, "what": "band alignment of amorphous La₀.₇Al₀.₃O₁.₅ on GaN(0001)", "method": "The line-up is the mean of 10 stacks in r²SCAN, and the insulator's edges are the median of 6 vibrating cells in dielectric-dependent PBE0. All were quenched with the learned potential PET-MAD. The channel's edges are HSE06's, with spin–orbit coupling. The code is our DFT code, but for the channel's lattice and spin–orbit shift and the permittivity, which are VASP's. The interfaces are abrupt, with no interlayer. A stack has a gap if r²SCAN gives it over 0.3 eV at its one k-point. The others are averaged in, and the barriers are unsound if they are the majority. The optical permittivity is from r²SCAN in VASP.", "check_against_measurements": {"summary": "Barriers for holes were compared with 18 photoemission values from three groups, mostly of simple oxides on GaN. A change of insulator within one group's values was 0.63 eV off, against 1.03 eV for predicting no change, but among the metal oxides alone it was hardly better than predicting no change. Barriers for electrons failed the same check (1.6 eV off, no better than no change), and oxynitrides, the interface's own dipole and the other properties are unchecked.", "properties": {"barrier for holes": {"bar": "missed, with an error in a change of 0.63 eV, where 0.5 was allowed and predicting no change gives 1.03", "least_change_taken_as_resolved": "0.65 eV"}}, "failed": {"barrier for electrons": "an error in a change of 1.63 eV, against a bar of 0.50 and 1.60 for predicting no change"}}, "known_limit": "Against 12 measured cases on GaN and SiC, ten of this method's conduction edges were within about 0.8 eV, as often high as low. MgO's was about 3 eV too low, and that of an oxide of Al and Ti 1.5 eV too high. So a change in the barrier for electrons between insulators was no better than predicting none.", "caveats": ["By our own rule, a cell is partly crystallised if its cations' strongest Bragg peak is over half a perfect crystal's. Glassy ones have 0.15 to 0.4 of it, and some lie between.", "The hybrid's gaps of these glasses can miss those of real films by about 2 eV either way. Silica's is 9.9 eV against a measured 8.9 (Afanas'ev and Stesmans, 2000), and MgO's barriers on GaN are 2.3 eV for holes and 0.1 for electrons, against a measured 1.2 and 2.8 (Supardan and colleagues, 2019)."], "against_photoemission": "This very pair wasn't compared. In the check's La₂O₃ on GaN, the barrier for holes is 0.97 eV below one group's measured value. This design may miss by another amount.", "percent_of_stacks_with_a_gap": 100.0, "channel_gap_ev": 3.154, "values": {"electron_barrier_ev": 1.714, "hole_barrier_ev": 0.639, "insulator_gap_ev": 5.507, "density_g_cm3": 5.406, "optical_permittivity": 3.782}, "standard_errors_of_sampling": {"electron_barrier_ev": 0.098, "hole_barrier_ev": 0.086, "insulator_gap_ev": 0.126, "density_g_cm3": 0.049, "optical_permittivity": 0.034}, "partly_crystallised_but_counted_with_the_rest": {"stacks": "0 of 10", "cells_of_the_glass": "0 of 6"}, "definitions": "The barrier for holes is the channel's valence edge less the insulator's, and that for electrons is the insulator's conduction edge less the channel's. By our own rule, the glass's valence edge passes over one filled level for every 20 anions, which in oxides usually puts it 0.2 to 0.7 eV under the highest, and with nitrogen can put it further. Its conduction edge passes over up to as many empty levels that are spread over fewer than ten atoms.", "run_times": ["r²SCAN and HSE06 on the channel's crystal in our DFT code (4 atoms): 11 s on 16 vCPUs (Intel Xeon).", "melt, quench and vibrations of the glass with PET-MAD, 6 runs (100 atoms): 1,392 to 1,941 s each on 4 vCPUs (AMD EPYC).", "r²SCAN relaxation of the glass in our DFT code, 6 runs (100 atoms): 110 to 1,092 s each on 16 vCPUs (AMD EPYC, Intel Xeon).", "levels of the glass in our DFT code, once with HSE06 and twice with dielectric-dependent PBE0, 6 runs (100 atoms): 223 to 820 s each on 16 vCPUs (AMD EPYC, Intel Xeon).", "melt and quench of the insulator on the channel with PET-MAD, 10 runs (277 atoms): 650 to 2,382 s each on 16 vCPUs (AMD EPYC, Intel Xeon).", "r²SCAN relaxation of the stack in our DFT code, 10 runs (367 atoms): 335 to 1,178 s each on 16 vCPUs (AMD EPYC, Intel Xeon)."]}